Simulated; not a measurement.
{"formula": "NiIr2", "space_group": "I4/mmm", "property": "electric field gradients and quadrupole couplings", "method": {"name": "r²SCAN", "program": "our DFT code", "known_error": "These runs use's own PAW data, which differ from the ground state's."}, "notes": ["The gradients are for atoms at rest. Vzz is the tensor's principal value of largest size. A coupling is the size of eQVzz/h, for the isotope's tabulated quadrupole moment Q (Stone, IAEA, INDC(NDS)-0833, 2021).", "Spin–orbit coupling is left out, which can move the gradients at and beside Ir. In our tests it moved some heavy elements' by next to nothing, and Bi's in Bi₂Se₃ by over half."], "caution": "Some of these results are doubtful; see the notes after them.", "structure": {"cell": {"a": 2.691, "c": 10.809}, "sites": [["Ni", "2a", 0, 0, 0], ["Ir", "4e", 0, 0, 0.3369]], "relaxed_in": "r²SCAN", "starting_structure": "a calculated one from the Alexandria database"}, "values": {"sites": {"Ni": {"Vzz_1e21_V_per_m2": 3.18, "asymmetry": 0.0, "isotope": "61Ni", "quadrupole_coupling_size_MHz": 12.5, "highest_NQR_line_MHz": 6.24}, "Ir": {"Vzz_1e21_V_per_m2": 3.41, "asymmetry": 0.0, "Vzz_axis": "along c", "isotope": "191Ir", "quadrupole_coupling_size_MHz": 67.3, "highest_NQR_line_MHz": 33.6}}}, "ground_state": {"method": "r²SCAN", "program": "our DFT code", "energy_above_hull_meV_per_atom": 55, "magnetic_order": "none"}, "notes_on_the_results": {"notes": ["At Ir, a coarser mesh of k-points changes the gradient by 6%.", "By Löwdin's projections in our DFT code, Ir's d orbitals hold 7.90 electrons, and dxy + dx²−y² − (dxz + dyz)/2 − dz² is −0.06, with z along the axis of Vzz. These counts move charge from anions to cations, so they compare only between sites with like neighbours, and to about 0.03 electron. A positive imbalance makes Vzz more positive, but uneven p orbitals, which aren't counted, often outweigh it.", "The gradient at Ir is less sure than the known error says.", "The gradient at Ni is less sure than the known error says. In our repeats of gradients over 0.3 × 10²¹ V/m² that passed our other checks, our DFT code's and VASP's sizes differed by over a quarter at 17 of 48 sites of Ni, against 4% of the sites of most other elements.", "At Ni, a coarser mesh of k-points may change the gradient by up to a quarter, or by 0.04 × 10²¹ V/m² where it is small.", "The remaining notes are on the crystal's structure and ground state.", "Another structure of this formula, one from Alexandria in space group Immm, lies 47 meV per atom below the crystal."]}, "run_times": {"this_property": ["Our DFT code, r²SCAN single point with electric field gradients (3 atoms, 24,696 k-points): 1.9 min on 4 vCPUs (Intel Xeon).", "Our DFT code, r²SCAN single point with electric field gradients on a coarser k-mesh as a check (3 atoms, 10,800 k-points): 37 s on 4 vCPUs (Intel Xeon).", "Our DFT code, r²SCAN single point (3 atoms, 6,561 k-points): 21 s on 4 vCPUs (AMD EPYC).", "Together these used 11 vCPU-minutes."]}}